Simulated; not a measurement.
{"formula": "AgCu2NbSe4", "space_group": "P-42m", "property": "piezoelectric response", "method": {"name": "r²SCAN+rVV10, from the Berry phases and stresses of strained cells, the Born charges and the vibrations at Γ, at 0 K, with the response to a field in r²SCAN", "program": "dft", "known_error": "In our tests of r²SCAN on three crystals like wurtzite, d₃₃ was 2 to 20% from the measured one, and a soft crystal's coefficients, or those whose electrons' and atoms' parts largely cancel, can be much further off."}, "notes": ["The coefficients are the independent ones of one domain, in Voigt's notation, with x along a and y in the plane of a and b. e is for a held strain, and d for a free crystal. Both change sign in the inverted crystal.", "The remaining notes are on the crystal's structure and ground state.", "r²SCAN+rVV10 puts Cu's and Ag's filled d levels too high, so such a compound's gap is typically 0.6 to 1.1 eV too narrow, and can close."], "structure": {"cell": {"a": 5.649, "c": 6.034}, "sites": [["Ag", "1a", 0, 0, 0], ["Cu", "2f", 0.5, 0, 0.5], ["Nb", "1c", 0, 0, 0.5], ["Se", "4n", 0.2566, 0.2566, 0.274]], "relaxed_in": "r²SCAN+rVV10", "starting_structure": "a calculated one, made by putting other elements into a structure from the Materials Project or the Crystallography Open Database and relaxing it with the learned potential PET-OMat"}, "values": {"largest_longitudinal_e_C_per_m2": 0.09, "largest_longitudinal_d_pC_per_N": 3.4, "largest_shear_d_pC_per_N": 6.2, "size_of_hydrostatic_d_pC_per_N": 0.0, "largest_longitudinal_g_mV_m_per_N": 54.4, "largest_thickness_coupling_k2_percent": 0.3, "largest_shear_thickness_coupling_k2_percent": 0.8, "largest_clamped_film_e31f_C_per_m2": 0.13, "largest_harvesting_figure_GPa": 0.28, "e_C_per_m2": {"e14": -0.07, "e36": -0.1}, "d_pC_per_N": {"d14": -6.2, "d36": -5.1}, "elastic_constants_GPa": {"C11": 78.6, "C12": 17.3, "C13": 14.4, "C33": 67.9, "C44": 11.4, "C66": 20.6}}, "ground_state": {"method": "r²SCAN+rVV10", "program": "dft", "energy_above_hull_meV_per_atom": 0, "magnetic_order": "none"}, "notes_on_the_results": {"notes": ["The longitudinal e is largest in size along (x, y, z) = (0.58, 0.58, 0.58), at −0.09 C/m². Of that, +0.08 comes from the electrons with the atoms held, and −0.17 from the atoms' shifts, to which the vibration at 308 cm⁻¹ (57% Nb and 36% Se, by kinetic energy) gives −0.12.", "A plate's most nearly longitudinal thickness vibration has a coupling k² of up to 0.3%, with the plate's normal along (x, y, z) = (0.55, 0.55, 0.63). Along it, the static permittivity with the cell held is 6.9, and the stiffness against stretching is 53 GPa. A shear thickness vibration's k² is up to 0.8%, with the normal along (x, y, z) = (0.64, 0.00, 0.77). Its motion is along (x, y, z) = (0.00, 1.00, 0.00), with an e of 0.09 C/m² in size and a stiffness at zero field of 15.2 GPa. The static permittivity along that normal is 6.7.", "In a film that its substrate holds in the plane, the transverse coefficient e₃₁,f, which is the charge on its faces for a stretch in the plane, is up to 0.13 C/m² in size, with the film's normal along (x, y, z) = (0.35, 0.35, 0.87). With that normal, e₃₁,f is +0.13 C/m² for a stretch along (x, y, z) = (0.71, −0.71, 0.00), against +0.01 for one across that. Of the +0.13, −0.08 comes from the electrons with the atoms held, and +0.21 from the atoms' shifts, to which the vibration at 300 cm⁻¹ (53% Nb and 42% Se, by kinetic energy) gives +0.14. The harvesting figure e₃₁,f²/ε is up to 0.28 GPa, with the normal along (x, y, z) = (0.33, 0.33, 0.88), where the film's relative permittivity is 6.6.", "In size, the largest longitudinal d is 3.4 pC/N, along (x, y, z) = (0.58, 0.58, 0.58). The largest voltage coefficient g of a plate with electrodes on its faces, which is d over the free crystal's permittivity, both along its normal, is 54.4 mV m/N, along (x, y, z) = (0.57, 0.57, 0.59). The largest shear coefficient of any cut is 6.2 pC/N in size, with the field along a, and the shear in the plane normal to the field. The crystal isn't polar, so an equal pressure on all sides gives no polarisation."]}, "run_times": {"this_property": ["r²SCAN+rVV10 finite-difference Γ-point phonons with their ground state (8 atoms, 5×5×5 k-mesh): 37 s on 16 vCPUs (AMD EPYC).", "r²SCAN DFPT permittivity and Born charges with their ground state (8 atoms, 5×5×5 k-mesh, further k-points of its own for the field's response): 19 s on 16 vCPUs (AMD EPYC).", "r²SCAN+rVV10 single point with Berry-phase polarisation, 5 runs (8 atoms, 6×6×6 k-mesh): 19 to 56 s each on 4 vCPUs, summing to 2.6 min.", "Together these used 25 vCPU-minutes."]}}